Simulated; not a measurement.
{"series": "RuF5* + B* → RuF4* + BF* on Ru(0001)", "what_changes": "the layer that covers the face", "about": "These values are gathered from the members' own records, and the series may have further members that aren't given here. A pair of members is compared in the methods that have both. The methods disagree on it if two put it in opposite orders, each by more than any stated margin, and it's otherwise too close to tell if one is within that margin. Signs are counted likewise. A percentage is null where the mean size is within the margin. Agreement between methods doesn't show that they're right.", "quantities": [{"quantity": "the top above the reactants, in eV", "methods_and_checks": ["Plane-wave PAW DFT. rev-vdW-DF2 made the structures and vibrations, from starts that learned potentials proposed, and r²SCAN+rVV10, optB88-vdW and RPBE are single points on those structures. optB88-vdW is close kin to rev-vdW-DF2, so their agreement shows little. RPBE has no dispersion, so it binds large fragments too weakly, to the slab and to each other. A star marks what is adsorbed. Energies are electronic, with no zero-point energy unless they say so. PET-MAD ran with D3 dispersion. A covered cell keeps its whole layer, and no barrier to getting through that is counted. Against 15 barriers of small molecules on Ru, Rh, Ir and NiAl, derived from measurements (three are those of functionals that match molecular beams, one of them RPBE), the mean absolute error was 0.41 eV (46% of the mean size) in rev-vdW-DF2, 0.50 (55%) in r²SCAN+rVV10, 0.35 (39%) in optB88-vdW and 0.16 (18%) in RPBE. On average rev-vdW-DF2 put the 7 from the gas 0.56 eV (77%) too low, the 5 splittings on the surface 0.29 eV (31%) too low and the 3 recombinations 0.28 eV (22%) too high. In rev-vdW-DF2, 29 differences between them of over 0.2 eV (0.87 on average) were 58% off, and 86% had the right sign. So rev-vdW-DF2 missed our pass mark (0.2 eV and 25%, with differences under 50% off and 85% right in sign). RPBE met it. Trends between faces are barely tested. No measured case had a halogen, a precursor or a large ligand, or was on Mo or a silicide. That check is of clean faces. Among spectators only two values were checked, water's binding among O on Ru and CO's barrier to burning among O on Rh (with 0.44 of a layer, against the measured 0.5), and the mean absolute error was 0.18 eV (20% of the mean size) in rev-vdW-DF2, 0.33 (37%) in r²SCAN+rVV10, 0.18 (21%) in optB88-vdW and 0.27 (30%) in RPBE. These are too few for a pass."], "members": [{"member": "none", "rev-vdW-DF2": 0.66, "r²SCAN+rVV10": 0.79, "optB88-vdW": 0.67, "RPBE": 0.68}, {"member": "B*, 24 in the cell, or 23.6 a nm²", "note": "On the lowest proposed path DFT couldn't converge this step's saddle, so the barrier is only an estimate, which may be too high or too low. Its own record lists doubts. ", "rev-vdW-DF2": -0.05, "r²SCAN+rVV10": -0.17, "optB88-vdW": 0.11, "RPBE": -0.01}], "agreement": {"margin": 0.05, "all methods but RPBE": {"on_each_member's_sign": {"agree": 1, "disagree": 1}, "on_each_pair's_order": {"agree": 1, "disagree": 0}}, "all methods": {"on_each_member's_sign": {"agree": 1, "disagree": 1}, "on_each_pair's_order": {"agree": 1, "disagree": 0}}, "r²SCAN+rVV10 against rev-vdW-DF2": {"on_each_member's_sign": {"agree": 1, "disagree": 0, "too_close_to_tell": 1}, "on_each_pair's_order": {"agree": 1, "disagree": 0}, "mean_difference": 0.005, "mean_absolute_difference_as_percent_of_the_mean_size": 35.2, "mean_absolute_difference_in_changes_between_members_as_percent_of_their_mean_size": 35.2}, "optB88-vdW against rev-vdW-DF2": {"on_each_member's_sign": {"agree": 1, "disagree": 0, "too_close_to_tell": 1}, "on_each_pair's_order": {"agree": 1, "disagree": 0}, "mean_difference": 0.085, "mean_absolute_difference_as_percent_of_the_mean_size": 23.9, "mean_absolute_difference_in_changes_between_members_as_percent_of_their_mean_size": 21.1}, "RPBE against rev-vdW-DF2": {"on_each_member's_sign": {"agree": 1, "disagree": 0, "too_close_to_tell": 1}, "on_each_pair's_order": {"agree": 1, "disagree": 0}, "mean_difference": 0.03, "mean_absolute_difference_as_percent_of_the_mean_size": 8.5, "mean_absolute_difference_in_changes_between_members_as_percent_of_their_mean_size": 2.8}}}]}